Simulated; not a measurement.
{"reaction": "Ta(NtBu)(NEt2)3 → Ta(NtBu)(NHEt)(NEt2)2 + C2H4", "what": "Loss of an alkene from NEt2 in (tert-butylimido)tris(diethylamido)tantalum (TBTDET), in the gas", "ligands": {"NtBu": "tert-butylimido", "NEt2": "diethylamido", "NHEt": "ethylamido"}, "about": "Each species is calculated as one uncharged molecule in vacuum, in its lowest form found, whatever its form in a real solid, liquid or vapour. Molecules are chosen to fill series, and some have never been made.", "series": ["Loss of an alkene from X in Ta(NtBu)X3, in the gas"], "method": {"program": "The DFT code, in Gaussian basis sets, with all electrons and scalar relativity (X2C).", "structures": "Shapes, conformers and spins were searched with the learned potential OrbMol-v2. The lowest few of each spin were then relaxed in PBE0-D3(BJ), which also gave the harmonic vibrations. That used x2c-TZVPPall on C and H, and the energies' basis on other atoms.", "energies": "Single points on those structures, each with a search for lower electronic states, in x2c-TZVPPall (quadruple zeta from K on) with added diffuse functions, and with no counterpoise correction. Open shells are unrestricted, and so is a singlet where that lowers it. Each species has the spin that is lowest in ωB97M-V, which is the main method. ωB97M(2) is a double hybrid.", "thermal_terms": "An ideal gas at 1 bar, of rigid rotors with PBE0-D3(BJ)'s unscaled harmonic vibrations. The entropy of modes under about 100 cm⁻¹ is damped by Grimme's formula. Only one conformer counts, so entropies and free energies of floppy molecules are rough. All the methods share these terms, and the spin–orbit shift.", "charges_and_bond_orders": "Intrinsic charges and spin populations come from the DFT code's own form of intrinsic atomic orbitals, and bond orders are Wiberg–Mayer indices in similar orbitals.", "spin_orbit_coupling": "Its shift is that of self-consistent two-component PBE0, in a triple-zeta basis with spin–orbit core potentials on heavy atoms. A light degenerate radical has its first-order lowering instead, and a free F, Cl or Br atom has its hydride's shift plus that lowering (an atom's from the DFT code's built-in PBE atom)."}, "check_against_measurements": "This kind of step is unchecked, as the check had no such case. On 16 measured enthalpies of reductive elimination (of H2, CH4, SiH4 or a halogen, mostly from groups 13 and 14), ωB97M-V is off by a mean of 11 kJ/mol (3.7%), and passes the marks that were set beforehand.", "check_of_the_search": "Of 139 random reactions that were searched again, with 2.5 times the effort and other random starts, 0 of 263 species and 2 of 32 saddles came out over 4 kJ/mol lower. The largest fall in a barrier was 41 kJ/mol (13%). The reaction enthalpies moved by a mean of 0.1 kJ/mol (0.04%). That leaves out 1 whose repeat hadn't ended.", "products_less_reactants": {"enthalpy_at_298_K_kJ_per_mol": {"ωB97M-V": 78.0, "PBE0-D3(BJ)": 90.1, "r²SCAN-D4": 80.7, "ωB97M(2)": 81.4}, "agreement": "The 4 values agree on its sign. They span 12 kJ/mol, or 15% of ωB97M-V's.", "its_parts_kJ_per_mol": {"ωB97M-V electronic energy": 90.2, "spin–orbit shift": 0.0, "PBE0-D3(BJ) zero-point energy": -16.5, "heating to 298 K": 4.3}, "PBE0-D3(BJ)_entropy_at_298_K_J_per_mol_K": 183, "ωB97M-V_Gibbs_energy_at_1_bar_kJ_per_mol": {"298 K": 24, "500 K": -14, "700 K": -51}, "D3(BJ)_dispersion's_part_of_PBE0's_value_kJ_per_mol": 23.3}, "barrier": {"path": "One step, in the reactant's spin, in which a hydrogen moves from the alkyl group's second carbon to the ligand's donor atom, whose bond to that group breaks. No other mechanism was searched, and one may be faster.", "search": "It's the lowest found in 48 tries with the learned potential OrbMol-v2, refined in PBE0-D3(BJ). Only the potential's own saddle, which lies close by, was followed downhill to both sides.", "check_against_measurements": "This kind of step is unchecked, as the check had no such case. A check on 9 measured activation energies (of β-hydride elimination from alkyls of B, Al and Ga, and of the decay of SiH4, Si2H6 and GeH4) missed its marks, as only 5 gave a saddle in PBE0. With ωB97M-V added for such saddles, 9 of the same cases give one, and ωB97M-V is off by a mean of 10 kJ/mol (6.3%), and most on Si2H6, whose saddle lies under its products. Its changes between like molecules are 83% off, and too few are clear for a verdict.", "from_the_separate_reactants_to_the_saddle_without_tunnelling": {"enthalpy_at_298_K_kJ_per_mol": {"ωB97M-V": 277.7, "PBE0-D3(BJ)": 271.9, "r²SCAN-D4": 267.6, "ωB97M(2)": 278.1}, "agreement": "The 4 values agree on its sign. They span 11 kJ/mol, or 4% of ωB97M-V's.", "its_parts_kJ_per_mol": {"ωB97M-V electronic energy": 293.0, "spin–orbit shift": 0.0, "PBE0-D3(BJ) zero-point energy": -14.9, "heating to 298 K": -0.3}, "PBE0-D3(BJ)_entropy_at_298_K_J_per_mol_K": -1, "ωB97M-V_Gibbs_energy_at_1_bar_kJ_per_mol": {"298 K": 278, "500 K": 278, "700 K": 278}, "D3(BJ)_dispersion's_part_of_PBE0's_value_kJ_per_mol": -3.0}, "saddle_in_PBE0-D3(BJ)": {"imaginary_wavenumber_cm⁻¹": 735, "breaking": [{"bond": "C–H", "length_Å": 1.753, "order": 0.27}, {"bond": "N–C", "length_Å": 1.558, "order": 0.85}], "forming": [{"bond": "N–H", "length_Å": 1.129, "order": 0.59}], "moving_hydrogen's_intrinsic_charge_e": 0.27, "centre's_intrinsic_charge_e": 1.38, "atoms_Å": "Ta 0.000 0.000 0.000; C 1.741 3.598 -0.011; C 1.293 2.690 1.133; C 2.492 2.342 2.015; C 0.226 3.400 1.965; N 0.744 1.479 0.602; H 2.479 3.090 -0.635; H 2.190 4.515 0.376; H 0.890 3.868 -0.638; H 2.934 3.245 2.444; H 3.257 1.827 1.431; H 2.186 1.685 2.830; H -0.094 2.766 2.794; H -0.647 3.622 1.348; H 0.611 4.337 2.374; C 2.824 -0.312 -2.974; C 2.679 -0.470 -1.469; N 1.368 -0.947 -1.060; C 1.048 -2.309 -1.467; C 1.999 -3.370 -0.938; H 2.066 0.371 -3.363; H 2.724 -1.264 -3.499; H 3.807 0.094 -3.217; H 2.837 0.494 -0.986; H 3.462 -1.139 -1.094; H 0.997 -2.375 -2.561; H 0.032 -2.543 -1.122; H 2.989 -3.284 -1.387; H 1.618 -4.366 -1.169; H 2.110 -3.284 0.145; C -1.979 0.162 3.388; C -0.730 -0.587 2.955; N -0.749 -0.957 1.550; C -1.551 -2.136 1.244; C -0.914 -3.452 1.656; H -1.941 0.388 4.456; H -2.884 -0.419 3.201; H -2.066 1.102 2.841; H -0.602 -1.483 3.574; H 0.148 0.036 3.130; H -2.539 -2.035 1.706; H -1.782 -2.151 0.169; H -0.736 -3.493 2.731; H -1.568 -4.287 1.397; H 0.044 -3.598 1.154; C -3.836 -0.073 -0.721; C -2.839 1.033 -0.640; N -1.596 0.396 -1.330; C -1.368 0.887 -2.696; C -0.719 2.252 -2.756; H -4.736 0.169 -1.283; H -4.092 -0.515 0.242; H -2.282 -0.497 -1.412; H -2.531 1.346 0.364; H -3.084 1.936 -1.204; H -0.744 0.156 -3.215; H -2.341 0.897 -3.202; H -0.633 2.583 -3.793; H -1.304 2.995 -2.213; H 0.281 2.232 -2.317"}}, "rates": {"method": "Transition-state theory for this one path, with no tunnelling or recrossing. It's capped where the step or its reverse would outrun the collisions of hard spheres 5 Å across. It's the forward rate alone, in the high-pressure limit, so a small molecule at a reactor's pressure can be far slower, and a surface far faster. The rates aren't checked against measurements, and an error of 10 kJ/mol changes one 8-fold at 300 °C. The methods share their entropies, whose error can be tenfold too, and isn't in the spread.", "200 °C": {"log10_of_the_rate_per_s": {"ωB97M-V": -17.7, "PBE0-D3(BJ)": -17.0, "r²SCAN-D4": -16.6, "ωB97M(2)": -17.7}, "spread_across_methods_in_powers_of_ten": 1.2, "in_ωB97M-V": {"set_by": "the saddle", "ΔH_kJ_per_mol": 278, "log10_of_the_prefactor_of_exp(−ΔH/RT)_per_s": 13.0}}, "300 °C": {"log10_of_the_rate_per_s": {"ωB97M-V": -12.2, "PBE0-D3(BJ)": -11.7, "r²SCAN-D4": -11.3, "ωB97M(2)": -12.3}, "spread_across_methods_in_powers_of_ten": 1.0, "in_ωB97M-V": {"set_by": "the saddle", "ΔH_kJ_per_mol": 278, "log10_of_the_prefactor_of_exp(−ΔH/RT)_per_s": 13.1}}, "400 °C": {"log10_of_the_rate_per_s": {"ωB97M-V": -8.4, "PBE0-D3(BJ)": -7.9, "r²SCAN-D4": -7.6, "ωB97M(2)": -8.4}, "spread_across_methods_in_powers_of_ten": 0.8, "in_ωB97M-V": {"set_by": "the saddle", "ΔH_kJ_per_mol": 278, "log10_of_the_prefactor_of_exp(−ΔH/RT)_per_s": 13.2}}}, "species": [{"species": "Ta(NtBu)(NEt2)3", "name": "(tert-butylimido)tris(diethylamido)tantalum (TBTDET)", "formula": "C16H39N4Ta", "spin": "singlet", "starts_relaxed": {"by the learned potential": 68, "by DFT, until clearly higher": 2}, "in_PBE0-D3(BJ)": {"bonds_to_the_centre": [{"ligand": "NtBu", "count": 1, "distances_Å": {"Ta–N": 1.771}, "bond_order": 2.03, "relaxed_force_constant_N_per_m": 733, "ligand's_intrinsic_charge_e": -0.42}, {"ligand": "NEt2", "count": 2, "distances_Å": {"Ta–N": 1.992}, "bond_order": 0.95, "relaxed_force_constant_N_per_m": 332, "ligand's_intrinsic_charge_e": -0.3}, {"ligand": "NEt2", "count": 1, "distances_Å": {"Ta–N": 2.004}, "bond_order": 0.91, "relaxed_force_constant_N_per_m": 311, "ligand's_intrinsic_charge_e": -0.33}], "angles_degrees": {"N–Ta–N": [108, 110, 111]}, "centre's_charge_e": {"intrinsic": 1.37, "Bader": 2.55}, "dipole_moment_D": 1.63, "highest_filled_level_eV": -5.66, "orbital_gap_eV": 5.39, "zero_point_energy_kJ_per_mol": 1424.6, "entropy_at_298_K_J_per_mol_K": 795, "strongest_harmonic_infrared_bands_[cm⁻¹,km/mol]": [[1344, 386], [2990, 181], [3048, 213], [3124, 280], [3131, 226]], "atoms_Å": "Ta 0.000 0.000 0.000; C 0.859 3.814 0.607; C 1.082 2.603 1.514; C 2.575 2.450 1.807; C 0.326 2.798 2.829; N 0.607 1.427 0.855; H 1.384 3.675 -0.340; H 1.225 4.729 1.078; H -0.203 3.936 0.391; H 2.962 3.328 2.331; H 3.136 2.329 0.879; H 2.749 1.569 2.427; H 0.470 1.935 3.481; H -0.743 2.910 2.643; H 0.680 3.690 3.352; C 3.191 -0.200 -2.725; C 2.830 -0.259 -1.249; N 1.523 -0.829 -0.982; C 1.363 -2.220 -1.364; C 2.277 -3.186 -0.627; H 2.442 0.367 -3.283; H 3.264 -1.193 -3.172; H 4.158 0.290 -2.857; H 2.834 0.750 -0.838; H 3.611 -0.812 -0.710; H 1.492 -2.342 -2.449; H 0.325 -2.518 -1.166; H 3.327 -3.011 -0.868; H 2.044 -4.217 -0.901; H 2.152 -3.075 0.452; C -1.824 -0.484 3.474; C -0.622 -1.138 2.808; N -0.742 -1.251 1.367; C -1.680 -2.260 0.907; C -1.244 -3.695 1.169; H -1.672 -0.410 4.553; H -2.741 -1.053 3.310; H -1.972 0.521 3.077; H -0.449 -2.126 3.254; H 0.269 -0.548 3.024; H -2.673 -2.095 1.346; H -1.831 -2.130 -0.173; H -1.163 -3.902 2.236; H -1.971 -4.396 0.753; H -0.272 -3.895 0.715; C -2.804 2.047 0.117; C -2.285 1.721 -1.269; N -1.440 0.540 -1.285; C -1.562 -0.240 -2.501; C -1.001 0.442 -3.739; H -3.430 2.942 0.095; H -1.976 2.226 0.805; H -3.396 1.218 0.511; H -1.758 2.595 -1.674; H -3.140 1.544 -1.934; H -1.044 -1.199 -2.372; H -2.619 -0.495 -2.668; H -1.112 -0.195 -4.620; H -1.518 1.382 -3.938; H 0.059 0.660 -3.599"}}, {"species": "Ta(NtBu)(NHEt)(NEt2)2", "name": "(tert-butylimido)bis(diethylamido)(ethylamido)tantalum", "formula": "C14H35N4Ta", "spin": "singlet", "starts_relaxed": {"by the learned potential": 72, "by DFT, until clearly higher": 2}, "in_PBE0-D3(BJ)": {"bonds_to_the_centre": [{"ligand": "NtBu", "count": 1, "distances_Å": {"Ta–N": 1.765}, "bond_order": 2.06, "relaxed_force_constant_N_per_m": 744, "ligand's_intrinsic_charge_e": -0.41}, {"ligand": "NHEt", "count": 1, "distances_Å": {"Ta–N": 1.996}, "bond_order": 0.95, "relaxed_force_constant_N_per_m": 327, "ligand's_intrinsic_charge_e": -0.34}, {"ligand": "NEt2", "count": 2, "distances_Å": {"Ta–N": 1.987}, "bond_order": 0.94, "relaxed_force_constant_N_per_m": 331, "ligand's_intrinsic_charge_e": -0.31}], "angles_degrees": {"N–Ta–N": [107, 108, 109, 111]}, "centre's_charge_e": {"intrinsic": 1.38, "Bader": 2.56}, "dipole_moment_D": 1.69, "highest_filled_level_eV": -5.64, "orbital_gap_eV": 5.31, "zero_point_energy_kJ_per_mol": 1274.0, "entropy_at_298_K_J_per_mol_K": 759, "strongest_harmonic_infrared_bands_[cm⁻¹,km/mol]": [[1042, 154], [1350, 355], [3009, 235], [3118, 174], [3126, 263]], "atoms_Å": "Ta 0.000 0.000 0.000; C -3.467 -1.566 -1.127; C -2.102 -1.575 -1.816; C -1.624 -3.016 -1.997; C -2.209 -0.891 -3.180; N -1.161 -0.868 -1.008; H -3.809 -0.541 -0.979; H -3.400 -2.047 -0.150; H -4.211 -2.099 -1.725; H -0.645 -3.031 -2.478; H -1.535 -3.508 -1.027; H -2.323 -3.587 -2.614; H -2.537 0.143 -3.059; H -1.238 -0.884 -3.677; H -2.924 -1.410 -3.823; C 0.278 -3.424 2.075; C -0.507 -2.136 2.252; N 0.183 -0.970 1.735; H 0.476 -3.602 1.016; H -0.270 -4.280 2.475; H 1.241 -3.369 2.591; H -1.463 -2.219 1.731; H -0.746 -1.996 3.314; H 0.988 -0.751 2.312; C 3.021 2.161 -1.026; C 2.779 0.809 -0.373; N 1.719 0.038 -0.995; C 2.103 -0.646 -2.214; C 2.784 -1.982 -1.958; H 3.301 2.046 -2.075; H 3.824 2.703 -0.522; H 2.112 2.765 -0.986; H 2.533 0.976 0.688; H 3.710 0.228 -0.348; H 2.763 -0.006 -2.814; H 1.205 -0.808 -2.812; H 3.080 -2.456 -2.896; H 2.104 -2.653 -1.429; H 3.681 -1.863 -1.346; C -1.149 3.411 -1.585; C -1.710 2.555 -0.460; N -0.684 1.852 0.285; C -0.062 2.638 1.336; C -0.902 2.739 2.600; H -0.444 4.155 -1.207; H -0.621 2.784 -2.306; H -1.947 3.944 -2.107; H -2.398 1.817 -0.878; H -2.305 3.182 0.217; H 0.186 3.642 0.966; H 0.906 2.190 1.601; H -1.869 3.201 2.395; H -1.083 1.743 3.008; H -0.398 3.343 3.358"}}, {"species": "C2H4", "name": "ethylene", "formula": "C2H4", "smiles": "C=C", "spin": "singlet"}], "run_times": ["search over shapes, conformers and spins, with the learned potential OrbMol-v2, 3 runs (6 to 60 atoms): 14 to 1,004 s each on 4 vCPUs (AMD EPYC, Intel Xeon).", "PBE0-D3(BJ) relaxations and vibrations, in the DFT code, 2 runs (54 to 60 atoms): 899 to 1,046 s each on 32 vCPUs (AMD EPYC).", "single points in four functionals, with PBE0's charges and bond orders, in the DFT code, 3 runs (54 to 60 atoms): 221 to 411 s each on 32 vCPUs (AMD EPYC).", "PBE0-D3(BJ) relaxations and vibrations, in the DFT code (6 atoms): 10 s on 4 vCPUs (AMD EPYC).", "single points in four functionals, with PBE0's charges and bond orders, in the DFT code (6 atoms): 17 s on 4 vCPUs (AMD EPYC).", "PBE0 single points without and with spin–orbit coupling, in the DFT code, 2 runs (60 atoms): 27 to 28 s each on 32 vCPUs (AMD EPYC).", "PBE0 single points without and with spin–orbit coupling, in the DFT code (54 atoms): 27 s on 16 vCPUs (AMD EPYC).", "PBE0 single points without and with spin–orbit coupling, in the DFT code (6 atoms): 3 s on 4 vCPUs (AMD EPYC).", "search for the saddle point, with the learned potential OrbMol-v2 (60 atoms): 2,471 s on 4 vCPUs (Intel Xeon).", "PBE0-D3(BJ) saddle search and vibrations, in the DFT code (60 atoms): 746 s on 32 vCPUs (AMD EPYC)."]}